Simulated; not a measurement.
{"formula": "MoCo4Pt", "space_group": "F-43m", "property": "magnetic ground state among collinear orders", "method": {"name": "r²SCAN", "program": "dft", "known_error": "On metals of V to Ni other than oxides and halides in our tests, it told rightly whether a magnet has a net moment or is an antiferromagnet in 82 of 96, made strong magnets' net moments 14% too large on average, and gave moments to 13 of 22 that have no magnetic order. Its competing phases and elements may have used any of our builds. Put on one zero, their energies agreed within 0.13 meV per atom in nine of ten, but about one magnetic run in fifty ended in another state."}, "notes": ["The moments are spins alone, and a site's is that within a sphere whose radius is about 0.4 of its atom's shortest bond.", "The values with spin–orbit coupling rest on a further run, with no atom moved and the spins started along c. All the others leave it out.", "Moments that are too large can reverse the polarisation's sign, as they do in iron.", "r²SCAN puts the magnetic metals Cr, Fe and Co too low in energy beside many of their compounds, so one that has been made can seem unstable, most of all where that element is among its competing phases.", "In our tests r²SCAN made most magnetic metals' net moments too large, a few by over half. A weak moment can be several times too large, and even a large one may not be real."], "caution": "Some of these results are doubtful; see the notes after them.", "structure": {"cell": {"a": 6.652}, "sites": [["Mo", "4a", 0, 0, 0], ["Co", "16e", 0.6255, 0.6255, 0.6255], ["Pt", "4c", 0.25, 0.25, 0.25]], "relaxed_in": "r²SCAN", "starting_structure": "a calculated one from the Alexandria database"}, "values": {"magnetic_order": "ferrimagnetic", "kind_of_order_is_decided_in_this_method": false, "net_moment_μB_per_formula_unit": 6.33, "magnetisation_T": 1.0, "site_moments_μB": {"Mo": -0.75, "Co": 1.89}, "spin_polarisation_at_fermi_level_percent": -52, "with_spin_orbit": {"sizes_of_spin_moments_μB": {"Mo": 0.7, "Co": 1.9}, "net_spin_moment_μB_per_formula_unit": 6.42}, "without_it_on_the_same_k_points": {"sizes_of_spin_moments_μB": {"Mo": 0.72, "Co": 1.9}, "net_spin_moment_μB_per_formula_unit": 6.42}, "list_of_orders": [{"order": "the ground state's order (spins opposed in none of the Co–Co pairs at 2.34 Å, none at 2.36 Å and all of the Co–Mo pairs at 2.76 Å) with another filling of the orbitals", "energy_meV_per_magnetic_atom": -6.2}, {"order": "the ground state's order (spins opposed in none of the Co–Co pairs at 2.34 Å, none at 2.36 Å and all of the Co–Mo pairs at 2.76 Å)", "energy_meV_per_magnetic_atom": 0}, {"order": "spins opposed in half of the Co–Co pairs at 2.34 Å and none at 2.36 Å (no moment on Mo)", "energy_meV_per_magnetic_atom": 49}]}, "ground_state": {"method": "r²SCAN", "program": "dft", "energy_above_hull_meV_per_atom": 113}, "notes_on_the_results": {"notes": ["By their coarse meshes of k-points, the list's energies can be several meV off.", "The polarisation is averaged over about 0.1 eV, and is negative since it favours the minority spin.", "The magnetic order is undecided, since the lowest states are too close to rank with confidence. One of them has a net moment of 5.9 μB per formula unit, and the values are for another.", "This is the lowest state found from 12 collinear starts. The list's distances and energies, per Co, are from rougher runs with fewer k-points, on the structure relaxed from parallel spins. With the two compared states relaxed and with the full k-points, the lowest of them no longer lies lower. Some spins of a parallel start turned over by themselves, so there is no relaxed parallel state to compare with. The list leaves out further states, from +67 up."]}}